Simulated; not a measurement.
{"formula": "MgCdTe2", "space_group": "P3m1", "property": "piezoelectric response", "method": {"name": "r²SCAN+rVV10, from the Berry phases and stresses of strained cells, the Born charges and the vibrations at Γ, at 0 K, with the response to a field in r²SCAN", "program": "dft", "known_error": "In our tests of r²SCAN on three crystals like wurtzite, d₃₃ was 2 to 20% from the measured one, and a soft crystal's coefficients, or those whose electrons' and atoms' parts largely cancel, can be much further off."}, "notes": ["The coefficients are the independent ones of one domain, in Voigt's notation, with x along a and y in the plane of a and b. e is for a held strain, and d for a free crystal.", "The values leave out spin–orbit coupling.", "The remaining notes are on the crystal's structure and ground state.", "The gap in r²SCAN+rVV10 is typically 20 to 30% too narrow, by our tests.", "With spin–orbit coupling a gap in r²SCAN+rVV10 is usually too narrow, so it needn't be nearer the real one than the gap without."], "caution": "Some of these results are doubtful; see the notes after them.", "structure": {"cell": {"a": 4.584, "c": 7.483}, "sites": [["Mg", "1a", 0, 0, 0], ["Cd", "1b", "1/3", "2/3", 0.4951], ["Te", "1a", 0, 0, 0.6266], ["Te", "1b", "1/3", "2/3", 0.1175]], "relaxed_in": "r²SCAN+rVV10", "starting_structure": "a calculated one from the Alexandria database"}, "values": {"largest_longitudinal_e_C_per_m2": 0.2, "largest_longitudinal_d_pC_per_N": 5.3, "largest_shear_d_pC_per_N": 8.6, "size_of_hydrostatic_d_pC_per_N": 0.3, "largest_longitudinal_g_mV_m_per_N": 66.5, "largest_thickness_coupling_k2_percent": 0.7, "largest_shear_thickness_coupling_k2_percent": 1.5, "largest_clamped_film_e31f_C_per_m2": 0.19, "largest_harvesting_figure_GPa": 0.5, "e_C_per_m2": {"e15": 0.09, "e22": 0.01, "e31": 0.11, "e33": -0.2}, "d_pC_per_N": {"d15": 8.5, "d22": 0.6, "d31": 2.8, "d33": -5.3}, "elastic_constants_GPa": {"C11": 58.6, "C12": 34.0, "C13": 27.7, "C33": 66.8, "C44": 10.7, "C14": -0.1}}, "ground_state": {"method": "r²SCAN+rVV10", "program": "dft", "energy_above_hull_meV_per_atom": 4, "magnetic_order": "none"}, "notes_on_the_results": {"notes": ["The longitudinal e is largest in size along c, at −0.20 C/m². Of that, +0.56 comes from the electrons with the atoms held, and −0.76 from the atoms' shifts, to which the vibration at 142 cm⁻¹ (52% Te and 48% Cd, by kinetic energy) gives −0.40.", "A plate's most nearly longitudinal thickness vibration has a coupling k² of up to 0.7%, with the plate's normal along c. Along it, the static permittivity with the cell held is 8.7, and the stiffness against stretching is 67 GPa. A shear thickness vibration's k² is up to 1.5%, with the normal along (x, y, z) = (0.00, 0.53, 0.85). Its motion is along (x, y, z) = (0.00, 0.90, −0.44), with an e of 0.14 C/m² in size and a stiffness at zero field of 15.8 GPa. The static permittivity along that normal is 8.7.", "In a film that its substrate holds in the plane, the transverse coefficient e₃₁,f, which is the charge on its faces for a stretch in the plane, is up to 0.19 C/m² in size, with the film's normal along c. With that normal, e₃₁,f is +0.19 C/m² for any stretch in the plane. Of the +0.19, −0.51 comes from the electrons with the atoms held, and +0.70 from the atoms' shifts. The harvesting figure e₃₁,f²/ε is up to 0.5 GPa, with the normal along c, where the film's relative permittivity is 8.8.", "In size, the largest longitudinal d is 5.3 pC/N, along c. The largest voltage coefficient g of a plate with electrodes on its faces, which is d over the free crystal's permittivity, both along its normal, is 66.5 mV m/N, along c. The largest shear coefficient of any cut is 8.6 pC/N in size, with the field along a, and the shear in a plane that contains the field. The hydrostatic coefficient, which is the polarisation that an equal pressure on all sides gives, is 0.3 pC/N in size. For a field along the polar axis, in whichever sense gives the larger result, the least of the three principal strain coefficients is −2.8 pC/N.", "The electrons' and the atoms' parts largely cancel, so e and the figures that follow from it are rough."]}, "run_times": {"this_property": ["r²SCAN+rVV10 finite-difference Γ-point phonons with their ground state (4 atoms, 144 k-points): 22 s on 16 vCPUs (Intel Xeon).", "r²SCAN DFPT permittivity and Born charges with their ground state (4 atoms, 144 k-points, 144-point k-mesh for the density and further k-points of its own for the field's response): 47 s on 4 vCPUs (AMD EPYC).", "r²SCAN+rVV10 single point with Berry-phase polarisation, 5 runs (4 atoms, 245 k-points): 18 to 32 s each on 4 vCPUs (AMD EPYC), summing to 2.4 min.", "Together these used 18 vCPU-minutes."]}}